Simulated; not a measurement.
{"formula": "La3AlGe2", "space_group": "Pnma", "property": "electric field gradients and quadrupole couplings", "method": {"name": "r²SCAN", "program": "dft", "known_error": "In our tests on 74 crystals, none a known magnet or with a U, 83 quadrupole couplings lay typically 10% from the measured ones, but small ones can be far off, and in four salts with nearly degenerate d orbitals Fe's Mössbauer splittings were mostly 1.6 to 3 times too large."}, "notes": ["The gradients are for atoms at rest. Vzz is the tensor's principal value of largest size. A coupling is the size of eQVzz/h, for the isotope's tabulated quadrupole moment Q (Stone, IAEA, INDC(NDS)-0833, 2021). A site's number counts its element's sites in the structure's order.", "The gradients are those of the magnetic state, whose order, uneven filling of the orbitals or slight distortion can give a site a gradient or an asymmetry that the structure's symmetry forbids. Where it makes a site's atoms differ, the largest is given. An NQR line leaves out the hyperfine field of that order, which would split it.", "The remaining notes are on the crystal's structure and ground state.", "r²SCAN can give a metal moments that are too large, or that the real one lacks, and can choose the wrong order."], "caution": "The crystal's structure or ground state is in some doubt; see the notes after the results.", "values": {"sites": {"La1": {"Vzz_1e21_V_per_m2": 3.98, "asymmetry": 0.43, "isotope": "139La", "quadrupole_coupling_size_MHz": 19.8, "highest_NQR_line_MHz": 4.17}, "La2": {"Vzz_1e21_V_per_m2": 6.46, "asymmetry": 0.64, "isotope": "139La", "quadrupole_coupling_size_MHz": 32.2, "highest_NQR_line_MHz": 6.6}, "La3": {"Vzz_1e21_V_per_m2": 12.1, "asymmetry": 0.33, "isotope": "139La", "quadrupole_coupling_size_MHz": 60.2, "highest_NQR_line_MHz": 12.8}, "Al": {"Vzz_1e21_V_per_m2": -1.44, "asymmetry": 0.11, "Vzz_axis": "at 88° to its shortest bond (to Ge)", "isotope": "27Al", "quadrupole_coupling_size_MHz": 5.11, "highest_NQR_line_MHz": 1.53}, "Ge1": {"Vzz_1e21_V_per_m2": -5.73, "asymmetry": 0.39, "isotope": "73Ge", "quadrupole_coupling_size_MHz": 27.1, "highest_NQR_line_MHz": 4.47}, "Ge2": {"Vzz_1e21_V_per_m2": 5.24, "asymmetry": 0.3, "isotope": "73Ge", "quadrupole_coupling_size_MHz": 24.8, "highest_NQR_line_MHz": 4.11}}}, "structure": {"cell": {"a": 12.362, "b": 4.33, "c": 12.416}, "sites": [["La", "4c", 0.0629, 0.25, 0.1149], ["La", "4c", 0.191, 0.25, 0.7966], ["La", "4c", 0.3809, 0.25, 0.0616], ["Al", "4c", 0.1379, 0.25, 0.3648], ["Ge", "4c", 0.304, 0.25, 0.4878], ["Ge", "4c", 0.4641, 0.25, 0.8165]], "relaxed_in": "r²SCAN", "starting_structure": "a calculated one from the Alexandria database"}, "ground_state": {"method": "r²SCAN", "program": "dft", "energy_above_hull_meV_per_atom": 67, "magnetic_order": "antiferromagnetic", "kind_of_order_is_decided_in_this_method": false}, "notes_on_the_results": {"notes": ["Among the atoms of Al, Vzz lies along 2 different directions.", "By Löwdin's projections, Al's p orbital along the axis of Vzz holds 0.88 electrons, and the two across it 0.66 each on average. These counts move charge from anions to cations, so they compare only between sites with like neighbours, and to about 0.03 electron. In our tests such counts followed large changes of a gradient, but not always those of about 10%.", "At La1, La2, La3, Ge1 and Ge2, a coarser mesh of k-points may change the gradient by up to a quarter, or by 0.04 × 10²¹ V/m² where it is small.", "The remaining notes are on the crystal's structure and ground state.", "The magnetic order is undecided, since the lowest states are too close to rank with confidence."]}, "run_times": {"this_property": ["r²SCAN single point with electric field gradients, 2 runs (24 atoms, spin-polarised): 4.5 min (144 k-points) and 8.4 min (288 k-points) on 16 vCPUs (Intel Xeon).", "r²SCAN single point (24 atoms, 144 k-points, spin-polarised): 4.1 min on 16 vCPUs (Intel Xeon).", "Together these used 4.6 vCPU-hours."]}}